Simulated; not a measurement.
{"material": "amorphous Hf₀.₆Sc₀.₄O₁.₈ on monolayer WSe₂", "family": "amorphous insulators on monolayer channels", "design": {"channel": "WSe2", "host": "Hf", "guest": "Sc", "share": 0.4, "nitrogen": 0}, "what": "one periodic stack of amorphous Hf₀.₆Sc₀.₄O₁.₈ and monolayer WSe₂, with two interfaces", "formula": "Hf27Sc18W12H8O85Se24", "method": "A stack is periodic, with one perfect trigonal prismatic sheet of 12 formula units between the two faces of a film of the insulator. The film was melted and quenched alone by the learned potential PET-MAD, with every mass set to 25 u, and four hydrogens on each face, which extra anions balance (two H₂O in an oxide). Restraints kept it within 21 Å, the anions apart, and each hydrogen on an anion near its face. That potential, with D3's dispersion, laid the sheet on the film and set the stack's height. Then r²SCAN+rVV10 relaxed its atoms for up to about eight steps at Γ, and r²SCAN at one other k-point lined up the sheet and the film's middle by the potentials at their atoms. The insulator's edges are medians over 6 cells of the glass alone, which PET-MAD quenched and r²SCAN relaxed. They are from PBE0 with 1/ε∞ of exact exchange, in one snapshot of PET-MAD's zero-point and 300 K vibrations. The sheet is cut from the 2H crystal, as r²SCAN+rVV10 relaxes that. Its edges are the free sheet's in HSE06, each moved as spin–orbit coupling moves r²SCAN's. The code is our DFT code, but for the crystal, the spin–orbit shifts and the glass's ε∞, which are VASP's.", "check_against_measurements": {"summary": "This method failed its check, against 20 barriers for holes by photoemission on MoS₂ and WS₂ of one or more layers. A change of insulator was 1.31 eV off (root mean square), where 0.5 was allowed and predicting no change gives 1.28. The values were 1.0 eV off, and the worst, one each of TiO₂ and ZnO, 2.5 eV. Three changes of channel on silica were 0.95 eV off, against 0.57. Six conduction edges by internal photoemission were from 0.4 eV too low to 1.4 eV too high. These figures are from before hydrogen was tethered to the anions in the melt. The channel's gap, which the barrier for electrons subtracts, is unchecked, as are the density, the permittivity and the bonds.", "properties": {}}, "caveats": ["The barriers rest on the dipoles of the film's faces, which the potential and the assumed amount of hydrogen set, and the standard errors leave that out. The potential feels no long-range field, and nothing keeps a film unpolarised. So a stack's barriers are for the film's middle, between faces whose own can differ by 2 eV. An insulator that is grown on a sheet may meet it quite differently, and its screening of the sheet's gap isn't included.", "A stack has a gap if r²SCAN gives it over 0.3 eV at its one k-point. The others are averaged in, and the mean is unsound if they are the majority.", "By our own rule, a cell is partly crystallised if its cations' strongest Bragg peak is over half a perfect crystal's. Glassy ones have 0.15 to 0.4 of it, and some lie between.", "The hybrid's gaps of these glasses can miss those of real films by about 2 eV either way. Silica's is 9.9 eV against a measured 8.9 (Afanas'ev and Stesmans, 2000).", "The quick quench leaves defects in some films, such as molecules of water, or silicon with under four anions."], "this_stack": {"electron_barrier_ev": 1.698, "hole_barrier_ev": 2.613, "r2scan_gap_at_one_k_point_ev": 2.296}, "mean_of_all_stacks": {"electron_barrier_ev": 1.854, "hole_barrier_ev": 2.458, "percent_with_a_gap": 100.0}, "partly_crystallised": false, "strongest_bragg_peak_of_the_cations": 0.241, "closest_pair_across_without_hydrogen": {"atoms": "Se–O", "angstrom": 2.94}, "hydrogens_on_no_anion": 0, "quench_ps": 13.8, "structure_from_learned_potential": {"lattice_angstrom": [[11.424, 0.0, 0.0], [-5.712, 9.894, 0.0], [0.0, 0.0, 24.643]], "sites_fractional": [["W", 0.1649, 0.6532, 0.0643], ["Se", 0.8323, 0.3199, 0.9964], ["Se", 0.8327, 0.32, 0.1312], ["W", 0.3312, 0.9865, 0.0639], ["Se", 0.9991, 0.6531, 0.9964], ["Se", 0.9984, 0.6535, 0.1316], ["W", 0.1666, 0.1532, 0.0633], ["Se", 0.8313, 0.8193, 0.9967], ["Se", 0.8326, 0.8207, 0.1316], ["W", 0.3322, 0.486, 0.0644], ["Se", 0.9987, 0.153, 0.9963], ["Se", 0.0003, 0.1532, 0.1303], ["W", 0.4985, 0.8198, 0.0642], ["Se", 0.1668, 0.4875, 0.9966], ["Se", 0.1652, 0.4863, 0.1316], ["W", 0.4986, 0.3199, 0.0641], ["Se", 0.1647, 0.9855, 0.996], ["Se", 0.1656, 0.9868, 0.1307], ["W", 0.6654, 0.6528, 0.0646], ["Se", 0.3326, 0.3206, 0.9963], ["Se", 0.3319, 0.319, 0.1315], ["W", 0.8318, 0.9864, 0.0639], ["Se", 0.499, 0.6523, 0.9975], ["Se", 0.4986, 0.6533, 0.1319], ["W", 0.6658, 0.153, 0.0641], ["Se", 0.3311, 0.8199, 0.9973], ["Se", 0.3319, 0.8205, 0.1316], ["W", 0.8326, 0.4869, 0.064], ["Se", 0.4987, 0.1523, 0.9968], ["Se", 0.4985, 0.1531, 0.1314], ["W", 0.9986, 0.8195, 0.0639], ["Se", 0.6662, 0.4875, 0.9969], ["Se", 0.6655, 0.4861, 0.1316], ["W", 0.9995, 0.3206, 0.0636], ["Se", 0.6652, 0.9861, 0.9967], ["Se", 0.6655, 0.9864, 0.1314], ["O", 0.6546, 0.9925, 0.6955], ["Hf", 0.8735, 0.1167, 0.3243], ["Hf", 0.4567, 0.4025, 0.5193], ["Sc", 0.6863, 0.6725, 0.4619], ["O", 0.5831, 0.2693, 0.4033], ["Hf", 0.1207, 0.4559, 0.5102], ["O", 0.0805, 0.0241, 0.7703], ["O", 0.1428, 0.9, 0.6585], ["O", 0.0867, 0.9924, 0.2514], ["O", 0.6241, 0.3817, 0.5352], ["Sc", 0.6709, 0.71, 0.338], ["O", 0.2087, 0.6573, 0.8663], ["O", 0.733, 0.1736, 0.3461], ["O", 0.9366, 0.4618, 0.5308], ["O", 0.4619, 0.7789, 0.7848], ["O", 0.819, 0.876, 0.479], ["O", 0.1695, 0.1916, 0.6177], ["O", 0.4931, 0.4625, 0.6025], ["Sc", 0.4332, 0.1299, 0.835], ["O", 0.923, 0.081, 0.7142], ["O", 0.5568, 0.7109, 0.6817], ["O", 0.4792, 0.7984, 0.9019], ["Sc", 0.0474, 0.4864, 0.3669], ["O", 0.5012, 0.9566, 0.3543], ["Sc", 0.3657, 0.5813, 0.4017], ["O", 0.7302, 0.2665, 0.612], ["Hf", 0.6369, 0.3981, 0.6163], ["O", 0.1574, 0.4766, 0.428], ["O", 0.276, 0.9225, 0.3028], ["Hf", 0.3941, 0.8489, 0.5], ["O", 0.4456, 0.7851, 0.5696], ["Hf", 0.5144, 0.6628, 0.5991], ["Hf", 0.0761, 0.6419, 0.7953], ["O", 0.2055, 0.6561, 0.5275], ["O", 0.9099, 0.0757, 0.5525], ["O", 0.7442, 0.221, 0.4666], ["Hf", 0.2937, 0.9253, 0.714], ["O", 0.5655, 0.4587, 0.4475], ["O", 0.8945, 0.4877, 0.4036], ["O", 0.2262, 0.5508, 0.78], ["O", 0.2885, 0.7495, 0.6964], ["Sc", 0.2248, 0.3793, 0.7894], ["O", 0.2668, 0.0378, 0.8702], ["O", 0.4796, 0.0481, 0.7493], ["O", 0.0555, 0.3546, 0.583], ["O", 0.3129, 0.5661, 0.6379], ["Hf", 0.7831, 0.7303, 0.8059], ["O", 0.8599, 0.0828, 0.4113], ["O", 0.5688, 0.6898, 0.4033], ["Hf", 0.9251, 0.4133, 0.6182], ["O", 0.9635, 0.7134, 0.8306], ["O", 0.0211, 0.3116, 0.3431], ["Hf", 0.2115, 0.9988, 0.4775], ["O", 0.7336, 0.8807, 0.774], ["Hf", 0.0932, 0.067, 0.6882], ["O", 0.8205, 0.7286, 0.3879], ["O", 0.4233, 0.4825, 0.7548], ["Hf", 0.5798, 0.0938, 0.413], ["O", 0.3271, 0.1894, 0.5257], ["O", 0.0916, 0.9138, 0.3909], ["O", 0.5426, 0.6157, 0.52], ["O", 0.2118, 0.2886, 0.7126], ["O", 0.7822, 0.1201, 0.8027], ["Sc", 0.2771, 0.7445, 0.6147], ["O", 0.429, 0.2698, 0.7845], ["Hf", 0.9007, 0.2884, 0.7551], ["O", 0.3505, 0.1938, 0.3316], ["O", 0.5821, 0.512, 0.3233], ["Sc", 0.1143, 0.2654, 0.4069], ["Sc", 0.7345, 0.3967, 0.4632], ["Sc", 0.7841, 0.4801, 0.7355], ["O", 0.9326, 0.9157, 0.6475], ["O", 0.2905, 0.1088, 0.7012], ["O", 0.1063, 0.687, 0.3581], ["Hf", 0.4113, 0.3129, 0.7084], ["Hf", 0.1753, 0.0334, 0.3226], ["Hf", 0.8068, 0.0874, 0.4865], ["O", 0.9882, 0.6381, 0.7257], ["O", 0.3414, 0.4553, 0.858], ["O", 0.5942, 0.6563, 0.8421], ["Hf", 0.5131, 0.4549, 0.8266], ["O", 0.0983, 0.788, 0.4723], ["Hf", 0.9213, 0.0482, 0.7969], ["Sc", 0.1004, 0.9188, 0.8328], ["O", 0.5213, 0.3141, 0.8797], ["Sc", 0.9544, 0.7298, 0.6603], ["O", 0.7357, 0.2786, 0.7222], ["O", 0.8254, 0.5106, 0.6478], ["Sc", 0.9205, 0.9429, 0.4028], ["O", 0.2915, 0.9236, 0.5444], ["O", 0.8583, 0.1276, 0.2456], ["O", 0.3803, 0.9998, 0.4451], ["O", 0.8432, 0.6124, 0.4786], ["O", 0.0667, 0.6345, 0.6138], ["O", 0.5934, 0.9682, 0.4774], ["Sc", 0.1708, 0.3687, 0.6457], ["Sc", 0.8831, 0.8855, 0.5627], ["Hf", 0.3918, 0.6556, 0.8482], ["O", 0.4791, 0.2236, 0.6383], ["O", 0.9216, 0.444, 0.7947], ["Hf", 0.4801, 0.3614, 0.372], ["Sc", 0.3013, 0.0586, 0.6018], ["Hf", 0.9696, 0.6933, 0.409], ["O", 0.122, 0.1124, 0.4551], ["O", 0.814, 0.7381, 0.7236], ["O", 0.0342, 0.2524, 0.8053], ["Hf", 0.6021, 0.9739, 0.7753], ["O", 0.2639, 0.3927, 0.5221], ["O", 0.3478, 0.7427, 0.4319], ["Hf", 0.0074, 0.6633, 0.5363], ["Hf", 0.3173, 0.8007, 0.3575], ["O", 0.9104, 0.9074, 0.8495], ["Hf", 0.1153, 0.1807, 0.5352], ["O", 0.4036, 0.9708, 0.64], ["O", 0.7043, 0.5243, 0.8012], ["O", 0.2058, 0.8501, 0.7859], ["O", 0.0096, 0.3727, 0.6845], ["O", 0.5509, 0.0409, 0.853], ["O", 0.3176, 0.6373, 0.3341], ["O", 0.7981, 0.9122, 0.33], ["O", 0.0948, 0.9859, 0.5456], ["O", 0.8977, 0.7185, 0.5793], ["Sc", 0.5953, 0.1243, 0.6673], ["O", 0.7039, 0.8176, 0.6024], ["Hf", 0.7529, 0.8716, 0.6859], ["O", 0.3212, 0.3825, 0.3977], ["O", 0.053, 0.1068, 0.3485], ["Sc", 0.3798, 0.6439, 0.719], ["O", 0.6074, 0.4367, 0.6973], ["O", 0.0141, 0.257, 0.4819], ["H", 0.3654, 0.9916, 0.2918], ["H", 0.8812, 0.1945, 0.218], ["H", 0.6836, 0.1775, 0.3152], ["H", 0.0199, 0.0147, 0.2398], ["H", 0.6373, 0.0972, 0.87], ["H", 0.495, 0.8879, 0.8925], ["H", 0.5353, 0.3212, 0.9184], ["H", 0.2163, 0.7096, 0.8983]]}, "structure_after_r2scan": {"lattice_angstrom": [[11.424, 0.0, 0.0], [-5.712, 9.894, 0.0], [0.0, 0.0, 24.643]], "sites_fractional": [["W", 0.1537, 0.6118, 0.0667], ["Se", 0.8211, 0.279, 0.9983], ["Se", 0.8217, 0.2798, 0.1332], ["W", 0.3202, 0.9458, 0.0663], ["Se", 0.9885, 0.6128, 0.9983], ["Se", 0.9876, 0.6128, 0.1344], ["W", 0.1555, 0.112, 0.0654], ["Se", 0.8212, 0.7793, 0.9982], ["Se", 0.8214, 0.7797, 0.1341], ["W", 0.3213, 0.4454, 0.0662], ["Se", 0.9882, 0.1122, 0.9977], ["Se", 0.9899, 0.1123, 0.1329], ["W", 0.4881, 0.7796, 0.0663], ["Se", 0.1553, 0.4465, 0.9982], ["Se", 0.1545, 0.4449, 0.1341], ["W", 0.4875, 0.2791, 0.0661], ["Se", 0.1538, 0.9444, 0.9978], ["Se", 0.1546, 0.9458, 0.1338], ["W", 0.6544, 0.6133, 0.0663], ["Se", 0.3218, 0.2796, 0.9978], ["Se", 0.3208, 0.2782, 0.1339], ["W", 0.8217, 0.9461, 0.0661], ["Se", 0.4875, 0.6128, 0.9985], ["Se", 0.4876, 0.6126, 0.1341], ["W", 0.6545, 0.1121, 0.0664], ["Se", 0.3196, 0.7788, 0.9996], ["Se", 0.3211, 0.7795, 0.1342], ["W", 0.822, 0.4467, 0.0661], ["Se", 0.4877, 0.112, 0.9984], ["Se", 0.4875, 0.1125, 0.134], ["W", 0.9879, 0.7791, 0.0662], ["Se", 0.6554, 0.4472, 0.999], ["Se", 0.6545, 0.4461, 0.1338], ["W", 0.9887, 0.2791, 0.0657], ["Se", 0.6553, 0.9463, 0.9987], ["Se", 0.6551, 0.9458, 0.1342], ["O", 0.6527, 0.9974, 0.6944], ["Hf", 0.8829, 0.1369, 0.3241], ["Hf", 0.4626, 0.4168, 0.5166], ["Sc", 0.6914, 0.6886, 0.4601], ["O", 0.584, 0.2801, 0.4025], ["Hf", 0.1251, 0.471, 0.51], ["O", 0.0741, 0.0248, 0.7696], ["O", 0.1409, 0.9095, 0.6579], ["O", 0.0965, 0.016, 0.2507], ["O", 0.6263, 0.391, 0.5333], ["Sc", 0.6821, 0.7287, 0.3359], ["O", 0.2118, 0.6661, 0.8648], ["O", 0.7348, 0.1878, 0.3428], ["O", 0.9374, 0.4717, 0.5307], ["O", 0.4631, 0.7828, 0.7852], ["O", 0.8235, 0.8921, 0.4788], ["O", 0.1741, 0.201, 0.6172], ["O", 0.4982, 0.4737, 0.6002], ["Sc", 0.4301, 0.1318, 0.8337], ["O", 0.9229, 0.0931, 0.7149], ["O", 0.5585, 0.7178, 0.6809], ["O", 0.4808, 0.7987, 0.9034], ["Sc", 0.0733, 0.5172, 0.3646], ["O", 0.5126, 0.9637, 0.3531], ["Sc", 0.3731, 0.6001, 0.4025], ["O", 0.7287, 0.2719, 0.6113], ["Hf", 0.635, 0.4013, 0.6148], ["O", 0.1664, 0.4923, 0.4292], ["O", 0.2848, 0.9439, 0.3057], ["Hf", 0.4033, 0.8647, 0.503], ["O", 0.4462, 0.7919, 0.5707], ["Hf", 0.5189, 0.6715, 0.5982], ["Hf", 0.0786, 0.648, 0.7933], ["O", 0.2046, 0.6714, 0.5298], ["O", 0.9162, 0.091, 0.5524], ["O", 0.7499, 0.236, 0.4639], ["Hf", 0.2913, 0.9305, 0.7128], ["O", 0.5752, 0.476, 0.4456], ["O", 0.9113, 0.5082, 0.4049], ["O", 0.2284, 0.5532, 0.7802], ["O", 0.2855, 0.7517, 0.6987], ["Sc", 0.2248, 0.3811, 0.791], ["O", 0.2641, 0.047, 0.8692], ["O", 0.4785, 0.0534, 0.7475], ["O", 0.0594, 0.3667, 0.5825], ["O", 0.3144, 0.5736, 0.6382], ["Hf", 0.7826, 0.7353, 0.8046], ["O", 0.86, 0.0969, 0.4107], ["O", 0.577, 0.7085, 0.4004], ["Hf", 0.9247, 0.4208, 0.6172], ["O", 0.9637, 0.716, 0.8291], ["O", 0.0269, 0.3312, 0.3451], ["Hf", 0.2157, 0.0137, 0.474], ["O", 0.7331, 0.8869, 0.7733], ["Hf", 0.093, 0.0761, 0.6889], ["O", 0.8267, 0.7456, 0.3875], ["O", 0.4243, 0.4876, 0.7545], ["Hf", 0.5871, 0.1074, 0.4104], ["O", 0.3296, 0.2079, 0.5204], ["O", 0.0985, 0.9342, 0.3921], ["O", 0.5461, 0.6298, 0.5179], ["O", 0.2101, 0.2948, 0.7129], ["O", 0.7795, 0.1247, 0.8021], ["Sc", 0.2735, 0.7357, 0.6174], ["O", 0.4256, 0.275, 0.7848], ["Hf", 0.9004, 0.2903, 0.7533], ["O", 0.3539, 0.215, 0.3305], ["O", 0.5916, 0.5296, 0.3219], ["Sc", 0.123, 0.2852, 0.407], ["Sc", 0.7415, 0.4107, 0.4613], ["Sc", 0.7855, 0.4834, 0.7342], ["O", 0.9333, 0.9285, 0.647], ["O", 0.2893, 0.1146, 0.7027], ["O", 0.1124, 0.7142, 0.3584], ["Hf", 0.4103, 0.3177, 0.7085], ["Hf", 0.1815, 0.0527, 0.3224], ["Hf", 0.8134, 0.1039, 0.4862], ["O", 0.9881, 0.646, 0.7245], ["O", 0.3448, 0.4594, 0.8582], ["O", 0.5957, 0.6605, 0.8415], ["Hf", 0.5156, 0.4587, 0.8269], ["O", 0.1019, 0.8027, 0.4737], ["Hf", 0.9188, 0.0531, 0.7979], ["Sc", 0.0975, 0.9219, 0.833], ["O", 0.5295, 0.3169, 0.8774], ["Sc", 0.9526, 0.7386, 0.6604], ["O", 0.7355, 0.2813, 0.7207], ["O", 0.8235, 0.5176, 0.646], ["Sc", 0.9262, 0.9611, 0.4025], ["O", 0.3125, 0.96, 0.5375], ["O", 0.874, 0.1479, 0.2455], ["O", 0.3737, 0.9972, 0.4333], ["O", 0.8456, 0.6262, 0.4788], ["O", 0.065, 0.6408, 0.6145], ["O", 0.5972, 0.9877, 0.4784], ["Sc", 0.1704, 0.3756, 0.6456], ["Sc", 0.8889, 0.9008, 0.5623], ["Hf", 0.3937, 0.6592, 0.8487], ["O", 0.4745, 0.2272, 0.6364], ["O", 0.925, 0.4499, 0.7912], ["Hf", 0.4885, 0.3798, 0.3705], ["Sc", 0.2981, 0.0661, 0.6003], ["Hf", 0.9748, 0.7095, 0.4097], ["O", 0.1222, 0.1272, 0.4544], ["O", 0.8142, 0.7463, 0.722], ["O", 0.0332, 0.2568, 0.8057], ["Hf", 0.6004, 0.9783, 0.7748], ["O", 0.2685, 0.4095, 0.5226], ["O", 0.358, 0.755, 0.437], ["Hf", 0.0066, 0.6731, 0.5361], ["Hf", 0.323, 0.8298, 0.3659], ["O", 0.9085, 0.9106, 0.8495], ["Hf", 0.122, 0.1967, 0.5342], ["O", 0.3971, 0.9721, 0.6387], ["O", 0.7051, 0.5304, 0.7989], ["O", 0.2062, 0.8582, 0.7854], ["O", 0.009, 0.3797, 0.6831], ["O", 0.5459, 0.0399, 0.852], ["O", 0.2991, 0.6496, 0.3406], ["O", 0.8093, 0.9312, 0.3295], ["O", 0.102, 0.9998, 0.5444], ["O", 0.9019, 0.7325, 0.5794], ["Sc", 0.592, 0.1274, 0.6661], ["O", 0.7064, 0.8276, 0.6012], ["Hf", 0.7528, 0.8801, 0.6851], ["O", 0.3313, 0.401, 0.3991], ["O", 0.0601, 0.1266, 0.3489], ["Sc", 0.3829, 0.6481, 0.7203], ["O", 0.6064, 0.4365, 0.6967], ["O", 0.0179, 0.2729, 0.4816], ["H", 0.3714, 0.0067, 0.2901], ["H", 0.8814, 0.2078, 0.2168], ["H", 0.6783, 0.1709, 0.3114], ["H", 0.0293, 0.0373, 0.2384], ["H", 0.6312, 0.097, 0.8699], ["H", 0.4926, 0.8877, 0.8961], ["H", 0.5671, 0.3335, 0.9135], ["H", 0.2175, 0.7187, 0.8965]]}, "definitions": "The barrier for holes is the channel's valence edge less the insulator's, and that for electrons is the insulator's conduction edge less the channel's. By our own rule, the glass's valence edge passes over one filled level for every 20 anions, which in oxides usually puts it 0.2 to 0.7 eV under the highest, and with nitrogen can put it further. Its conduction edge passes over up to as many empty levels that are spread over fewer than ten atoms.", "run_times": ["r²SCAN and HSE06 on the channel in our DFT code, 2 runs (3 to 12 atoms): 24 to 45 s each on 16 vCPUs (AMD EPYC, Intel Xeon).", "melt, quench and vibrations of the glass with PET-MAD, 6 runs (98 atoms): 1,134 to 1,281 s each on 4 vCPUs (Intel Xeon).", "r²SCAN relaxation of the glass in our DFT code, 6 runs (98 atoms): 154 to 332 s each on 16 vCPUs (AMD EPYC, Intel Xeon).", "levels of the glass in our DFT code, once with HSE06 and twice with dielectric-dependent PBE0, 6 runs (98 atoms): 350 to 711 s each on 16 vCPUs (AMD EPYC, Intel Xeon).", "melt and quench of the film with PET-MAD, 16 runs (138 atoms): 1,735 to 2,803 s each on 4 vCPUs (AMD EPYC).", "relaxation of the sheet on the film with PET-MAD and D3, 16 runs (174 atoms): 469 to 743 s each on 4 vCPUs (AMD EPYC).", "r²SCAN+rVV10 relaxation of the stack in our DFT code, 16 runs (174 atoms): 105 to 289 s each on 16 vCPUs (AMD EPYC, Intel Xeon)."]}